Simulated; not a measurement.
{"what": "Modifying a surface, as before an etch: added HCl, on GaN(0001), with NH₂ on three in four of the top Ga atoms and NH₃ on the rest", "coverage": "8 HCl molecules in the cell, which is 7.6 per nm², or 2/3 for each (1×1) cell of the unreconstructed face", "series": "The coverage changes, through 1, 2, 4, 6 and 8 in the cell.", "method": "Plane-wave PAW DFT in our DFT code, with a smooth cutoff centred on 570 eV, a Γ-centred 2×2 mesh, a dipole correction, and Gaussian smearing of 0.02 eV, extrapolated to zero. Slabs and gases were relaxed in r²SCAN+rVV10. RPBE, rev-vdW-DF2 and HSE06 are single points on the r²SCAN+rVV10 structures and lattice, and of those only rev-vdW-DF2 has dispersion. The cell keeps the untreated lattice, so a modified layer can be strained. Energies have no zero-point, thermal or spin–orbit terms, and none is a barrier. Each slab's energy had a search for lower electronic states, spin-polarised ones included (a lighter one in HSE06). Each gas is the lowest of a few shapes, in each functional's own lowest spin, which needn't be the measured ground state.", "starting_surface": "Ga₄₈H₃₆N₆₀, over 104.9 Å². The slab was cut from the bulk crystal, with 4 bilayers, and H on three in four of the back's N atoms, which fills its bands. The lowest 2 bilayers and those H are held. The best arrangements from annealing with the learned potential PET-MAD-S were at most 0.01 eV lower in DFT. The slab is undoped, so the field of the crystal's spontaneous polarisation isn't screened by carriers.", "search": "Basin hopping with short anneals, on the learned potentials PET-MAD-XS and PET-MAD-S (1.6), which have no spin, tried 11,996 structures, with the added atoms on the surface, in its bonds and beneath it. From the lowest, 400 more were tried on another learned potential. The lowest structures on like materials, at a neighbouring coverage (after a further search) and with other added elements were also tried here, first on a learned potential. The structure shown was missed by this coverage's own search, and found by a further search from a neighbouring coverage's lowest. The surface's own atoms could move, but none was added or lost. A structure didn't count if a molecule had come off (but for a hydride that hydrogen bonds hold), if two like added atoms had bonded, if one lay among the held atoms, or if it stood over 6 Å above the starting top. DFT calculated 23 of them and relaxed 19, with PET-MAD-S choosing the optimiser's steps. The lowest in this cell needn't be the real surface's form, nor one that it can reach.", "known_errors": "This surface's values haven't been checked against measurements. On elemental metals, r²SCAN+rVV10 overbound 14 measured adatoms by a mean 12% of their bonds (0.41 eV), and RPBE erred by 5%. Against nine measured enthalpies of reactions among main-group gases, the bare electronic energies were off by a mean 2% (0.16 eV) in r²SCAN+rVV10, 8% in RPBE, 5% in rev-vdW-DF2 and 2% in HSE06. Against four of tungsten's fluorides, which also lack spin–orbit coupling, r²SCAN+rVV10 overbound by a mean 7% (0.9 eV). Removal energies haven't been checked against measurements, and aren't etch rates. They can jump by several eV between coverages, with how well the hole heals. Of about 1,600 whose remaining atoms another calculation also reached, a fifth were over 10% lower with the rest in its lowest known form. RPBE's removal energies can be far below the others'. In one test each on Si, TiN and HfO₂, relaxing the slabs in RPBE at its own volume raised them by 1, 5 and 19% (up to 0.65 eV), which closed under a fifth of that difference. A second search, twice as hard and from another seed, ended over 0.05 eV a cell above or below the first in 3 of 78 plain overlayers, and in 33 of 76 rebuilt layers. Those 33 differed by a median 3% of the mean reaction energy (0.04 eV), and four by over 10%. On the same structures and one k-point, VASP differed from our DFT code by a mean 0.7% in both 173 reaction energies (0.01 eV) and 100 removal energies (0.03 eV). Lower structures can still have been missed. A rebuilt layer's shift of levels depends on the structure that its search ended in, which all the methods share. In 76 such layers a second search moved it by a mean 22% (0.24 eV) in r²SCAN+rVV10, and by up to 2 eV, with a change of sign. It moved 78 plain overlayers' shifts by a mean 4%, and seven of those by 0.05 to 0.5 eV.", "lowest_structure_in_r²SCAN+rVV10": "Back bonds broken in the cell: 9. Added atoms that lie beneath a neighbour, other than H on N, O or a halogen: 0. Atoms other than H, N, O, S and halogens that lie over 1.2 Å from the starting places that they best match: 3 Ga (up to 4.5 Å; 3 lifted by over 1.5 Å, and at most 2.7). Still whole: 0 of the 8 HCl. New bonds to the starting surface's terminal groups aren't counted, though those can take part. The starting surface had 2 NH₃ more. Formed, and still on the surface: 2 NH₄⁺.", "reaction_energies_eV (negative is downhill)": [{"reaction": "HCl(g) → HCl(surface, split or whole)", "mean_from_the_starting_surface": {"r²SCAN+rVV10": -1.54, "RPBE": -1.06, "rev-vdW-DF2": -1.43, "HSE06": -1.33}, "methods_on_its_sign": "they agree", "mean_from_6_to_8_in_the_cell": {"r²SCAN+rVV10": -1.32, "RPBE": -0.77, "rev-vdW-DF2": -1.21, "HSE06": -1.04}}], "taking_off_an_atom": {"about": "The energy to take one atom of the surface into the gas, alone or with ligands from within 5 Å. PET-MAD-S ranked up to 12 unlike atoms that have enough within that reach, mostly with only their own and the nearest others, and DFT relaxed what the easiest of those left behind. That had no further search, so each value is an upper bound on its reaction's energy in this cell. A lone atom was taken from a modified site. Bonds and moves are net changes, since a like atom can drop into the hole. Only these products were tried.", "from_this_surface": [{"leaves_as": "GaCl₃(g)", "its_unpaired_electrons_in_r²SCAN+rVV10": 0, "energy_eV": {"r²SCAN+rVV10": 3.84, "RPBE": 0.98, "rev-vdW-DF2": 3.31, "HSE06": 2.43}, "methods_on_the_sign": "they agree", "bonds_cut": {"Ga–N": 3}, "its_ligands": "It had 1 of its 3 ligands, and took 2 from other atoms.", "atoms_tried": 3, "largest_move_of_the_rest_Å": 1.69}, {"leaves_as": "NH₃(g)", "its_unpaired_electrons_in_r²SCAN+rVV10": 0, "energy_eV": {"r²SCAN+rVV10": 1.1, "RPBE": 0.43, "rev-vdW-DF2": 1.03, "HSE06": 0.78}, "methods_on_the_sign": "they agree", "bonds_cut": {"Ga–N": 1}, "net_bonds_gained_by_the_rest": {"Ga–Cl": 1}, "its_ligands": "It had 3 of its 3 ligands already.", "atoms_tried": 8, "largest_move_of_the_rest_Å": 2.55}]}, "the_modified_layer": {"about": "All in r²SCAN+rVV10, as means over each group. For the surface's own atoms, two numbers are the values before and after the modification. Bonds are judged by distance. A back bond joins two of the starting surface's atoms, other than H and terminal groups, and counts as broken once it's 25% longer or another atom has gone into it. ICOHP (more negative for a stronger covalent bond, and not a bond energy) and the bond order ICOBI come from our DFT code's own, still provisional projection, and compare only between bonds of the same elements. Bader's charges are left out where their basins are in doubt. Löwdin's depend on the projection, and show only trends.", "added_atoms": [{"atoms": "6 Cl, held by hydrogen bonds alone", "Bader_charge_e": -0.78, "Löwdin_charge_e": -0.62}, {"atoms": "2 Cl, bonded to 1 Ga", "height_over_those_Å": 2.16, "Bader_charge_e": -0.63, "Löwdin_charge_e": -0.29, "Cl–Ga": {"length_Å": 2.162, "ICOHP_eV": -7.05, "ICOBI": 0.89}}, {"atoms": "8 H, bonded to 1 N", "height_over_those_Å": 0.32, "Bader_charge_e": 0.44, "Löwdin_charge_e": 0.34, "H–N": {"length_Å": 1.029, "ICOHP_eV": -8.72, "ICOBI": 0.81}}], "lowest_and_highest_added_atom_over_the_starting_top_Å": [-2.8, 3.95], "mean_distance_to_the_nearest_like_added_atom_Å": {"Cl": 3.76, "H": 3.26}, "the_surface's_atoms": [{"atoms": "2 lifted Ga, bonded to 1 Cl of the added atoms", "rise_Å": 2.7, "Bader_charge_e": [1.68, 1.73], "change_of_Löwdin_charge_e": 0.04, "back_bonds_an_atom": {"before": 3.0, "kept": 0.0, "broken": 3.0}}, {"atoms": "3 N, bonded to 1 H of the added atoms", "rise_Å": 0.0, "Bader_charge_e": [-1.66, -1.51], "change_of_Löwdin_charge_e": 0.03, "back_bonds_an_atom": {"before": 4.0, "kept": 3.0, "broken": 1.0}, "kept_back_bonds": {"to": "Ga", "length_Å": [1.942, 1.953], "ICOHP_eV": [-5.76, -5.53], "ICOBI": [0.677, 0.647]}}, {"atoms": "1 lifted N, bonded to 1 H of the added atoms", "rise_Å": 2.65, "Bader_charge_e": [-1.3, -1.24], "change_of_Löwdin_charge_e": 0.19}, {"atoms": "2 lifted N, bonded to 2 H of the added atoms", "rise_Å": 3.52, "Bader_charge_e": [-1.31, -1.11], "change_of_Löwdin_charge_e": 0.32}], "broken_back_bonds_in_the_cell": 9, "held_by_hydrogen_bonds_alone": {"Cl⁻": 6, "NH₄⁺": 2}}, "levels_eV": {"about": "The edges are the highest filled and lowest empty levels on the mesh, from the vacuum over the top face. The whole slab's are often states of its untreated back, so the upper half's take only levels with a third or more of their weight above about the starting slab's middle, and can jump by 1 eV or more as a level crosses that share. They are a thin slab's, which may be surface states, and aren't the bulk's ionisation energy or electron affinity.", "edges": {"r²SCAN+rVV10": {"before": {"whole_slab": [-5.29, -2.61], "upper_half": [-5.29, -1.78]}, "after": {"whole_slab": [-5.66, -3.14], "upper_half": [-5.66, -2.25]}}, "HSE06": {"before": {"whole_slab": [-5.84, -2.39], "upper_half": [-5.84, -1.61]}, "after": {"whole_slab": [-6.26, -2.94], "upper_half": [-6.26, -2.08]}}}, "rise_of_the_vacuum_level_over_the_held_atoms'_potential": {"r²SCAN+rVV10": 0.54, "RPBE": 0.57, "rev-vdW-DF2": 0.51, "HSE06": 0.56}}, "other_structures": {"others_that_r²SCAN+rVV10_relaxed_to_within_0.01_to_0.2_eV_a_cell": 6, "some_with_other_sites_or_bonds (which needn't be the next lowest)": [{"r²SCAN+rVV10_energy_above_this_one_eV_a_cell": 0.73, "added_atoms": "8 H bonded to 1 N; 4 Cl bonded to 1 Ga; 4 Cl held by hydrogen bonds alone. Broken bonds of the surface's own: 0."}]}, "structure": {"about": "Relaxed in r²SCAN+rVV10, in Cartesian Å, and without its 57 deepest atoms.", "cell": [[11.006, 0.0, 0.0], [-5.503, 9.531, 0.0], [0.0, 0.0, 31.0]], "added": ["H 2.43 6.30 17.78", "H 1.89 0.96 17.59", "H 0.86 1.98 16.71", "H 3.33 6.42 16.38", "H -1.54 6.96 16.38", "Cl 3.69 3.10 16.28", "Cl 9.13 0.11 16.24", "Cl 0.10 8.45 16.14", "Cl 0.17 3.81 16.13", "Cl 5.59 6.53 15.94", "Cl 7.39 3.08 14.16", "Cl -3.72 9.48 14.02", "Cl 2.03 6.11 13.68", "H 2.83 6.50 11.10", "H -2.71 9.36 11.06", "H 7.01 4.10 11.03"], "others": ["H 0.35 0.42 17.13", "N 1.17 0.99 16.88", "N 2.37 6.33 16.77", "H 1.75 7.12 16.48", "H 1.93 5.45 16.44", "H -1.68 5.30 16.29", "H -3.09 6.24 16.21", "H 1.54 0.60 15.99", "N -2.09 6.19 15.96", "Ga 3.65 3.20 14.12", "Ga 9.17 0.01 14.08", "Ga -1.86 6.32 14.03", "H -0.34 8.16 13.93", "H 4.63 5.43 13.90", "H 1.28 3.56 13.89", "H 6.74 6.56 13.88", "H 4.34 0.85 13.85", "H -0.98 4.07 13.84", "H 6.79 0.42 13.84", "H 5.40 7.90 13.81", "H -0.19 1.77 13.76", "H 5.59 1.90 13.65", "H 9.26 2.31 13.61", "H 1.65 8.37 13.59", "H 5.67 4.23 13.57", "H 3.91 7.24 13.56", "H 1.71 2.00 13.54", "H -1.85 8.59 13.47", "H 0.15 5.19 13.46", "H 7.27 5.12 13.38", "N 4.63 1.69 13.36", "N 4.73 4.58 13.34", "N 1.92 2.99 13.33", "N 1.91 9.33 13.33", "N 9.93 1.59 13.30", "N 4.53 8.02 13.30", "N -1.10 7.91 13.29", "N -0.83 4.90 13.27", "N 7.42 6.13 13.24", "Ga 4.58 1.58 11.39", "Ga 4.59 4.77 11.39", "Ga 1.83 3.19 11.38", "Ga 1.84 9.39 11.34", "Ga 4.71 8.03 11.34", "Ga -0.80 7.86 11.33", "Ga 9.97 1.65 11.32", "Ga -1.03 4.70 11.32", "Ga -3.67 6.48 11.31", "H 6.99 2.25 11.08", "H 1.22 5.58 11.07", "H 1.21 0.76 11.07", "N 3.67 3.18 10.77", "N 6.40 1.49 10.75", "N 3.79 6.38 10.74", "N -1.74 9.50 10.74", "N 0.84 1.66 10.74", "N 9.17 0.00 10.73", "N 0.85 4.69 10.72", "N -4.54 8.01 10.72", "N -1.84 6.35 10.72", "N 0.95 7.88 10.72", "N 9.09 3.18 10.72", "N 6.39 4.85 10.71", "Ga 0.92 7.93 8.83", "Ga -4.57 7.96 8.82", "Ga 9.15 3.18 8.82", "Ga 3.67 3.18 8.79", "Ga 6.43 1.58 8.78", "Ga 3.67 6.37 8.78", "Ga 0.90 1.58 8.78", "Ga -1.83 9.52 8.77", "Ga 3.67 9.53 8.77", "Ga -1.83 6.35 8.77", "Ga 0.91 4.77 8.77", "Ga 6.43 4.77 8.76", "N 4.59 1.59 8.16", "N 1.83 3.17 8.15", "N 4.58 4.77 8.15", "N 1.84 6.35 8.14", "N 1.84 0.02 8.14", "N 7.32 3.17 8.14", "N 4.59 7.95 8.14", "N 1.83 9.52 8.14", "N 10.08 1.59 8.14", "N -0.92 4.76 8.13", "N -0.91 7.94 8.13", "N -3.67 6.36 8.13"]}, "run_times": ["r²SCAN+rVV10 relaxation of the starting surface in our DFT code, with other functionals' single points (144 atoms): 469 s on 16 vCPUs (AMD EPYC).", "r²SCAN+rVV10 relaxations of a gas in our DFT code, with other functionals' single points, 3 runs (2 to 4 atoms): 56 to 291 s each on 8 vCPUs (AMD EPYC).", "relaxations with the treatment undone, on the learned potential PET-MAD-S (1.6): 27 s on 16 vCPUs (AMD EPYC 9755).", "HSE06 single points in our DFT code, from r²SCAN+rVV10's states, 2 runs (144 to 160 atoms): 39 to 97 s each on one H100.", "basin hopping on the learned potentials PET-MAD-XS and PET-MAD-S (1.6), 3 runs (160 atoms): 7,268 to 11,097 s each on 16 vCPUs (AMD EPYC, Intel Xeon).", "random changes to structures, with no calculation, 2 runs: 10 s each on 4 vCPUs (AMD EPYC, Intel Xeon).", "relaxations with a learned potential, and not DFT, 7 runs (160 atoms): 2 to 39 s each on one shared H100.", "r²SCAN+rVV10 relaxations of a coverage's candidates in our DFT code, with other functionals' single points, 2 runs (160 atoms): 1,464 to 5,021 s each on 16 vCPUs (AMD EPYC 9755, Intel Xeon).", "r²SCAN+rVV10 relaxations of the surfaces that products leave behind, in our DFT code, with other functionals' single points (156 atoms): 2,609 s on 16 vCPUs (AMD EPYC 9755)."]}